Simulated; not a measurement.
{"formula": "Au2ZrSn", "space_group": "P4/mmm", "property": "Bader charges", "method": {"name": "r²SCAN, with Bader's analysis of the density", "program": "our DFT code", "known_error": "In our tests on over 100 crystals, our DFT code's and VASP's mean charges of an element differed by 0.01 e in the median, and by about 0.3 e at most, in perchlorates, where our DFT code's match a calculation with all the electrons."}, "notes": ["A Bader charge is not an oxidation state: in a salt it's usually smaller, and in an alloy it also counts how the atoms share the space.", "Our own script averages the atoms' charges, and gives any maximum of the density on a bond between two like atoms of a non-metal or metalloid to those atoms.", "Electrons between the atoms, as in an electride, count as an atom's unless the density has a maximum there.", "The values leave out spin–orbit coupling."], "values": {"mean_charges_e": {"Au": -0.83, "Zr": 1.61, "Sn": 0.06}, "mean_basin_volumes_Å3": {"Au": 22.0, "Zr": 14.4, "Sn": 20.4}}, "structure": {"cell": {"a": 4.255, "c": 4.349}, "sites": [["Au", "2e", 0, 0.5, 0.5], ["Zr", "1a", 0, 0, 0], ["Sn", "1c", 0.5, 0.5, 0]], "relaxed_in": "r²SCAN", "starting_structure": "a calculated one from the Alexandria database"}, "ground_state": {"method": "r²SCAN", "program": "our DFT code", "energy_above_hull_meV_per_atom": 92, "magnetic_order": "none"}, "run_times": {"this_property": ["Our DFT code, r²SCAN single point with Bader charges (4 atoms, 2,560 k-points): 12 s on 4 vCPUs (AMD EPYC)."]}}